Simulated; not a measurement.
{"formula": "C7H9CuMo3N5O10", "space_group": "P2_1/m", "property": "band gap and magnetic moments under pressure", "method": {"name": "r²SCAN+rVV10, from cells of slightly less and more volume with the shape and atoms relaxed, at 0 K", "program": "dft", "known_error": "In our tests of r²SCAN on nine mostly stiff crystals without moments, the gap's dE/d ln V was on average 1.0 eV from the measured one and its dE/dP 7 meV per GPa, though a soft crystal's error per GPa can be many times that, and those tests say nothing of a magnet's slopes."}, "notes": ["The remaining notes are on the crystal's structure and ground state.", "r²SCAN binds monovalent Cu in oxides too weakly against divalent Cu and the metal, by about 0.1 eV for each Cu atom in our test against measurement. So it makes Cu₂O unstable against CuO and Cu, though the real one is stable.", "Without a U, the gap in r²SCAN+rVV10 of a compound with moments on an open d shell can be several times too narrow.", "r²SCAN+rVV10 can choose the wrong magnetic order, or give one to a crystal that really has none."], "caution": "Some of these results are doubtful; see the notes after them.", "structure": {"cell": {"a": 8.745, "b": 7.525, "c": 11.353, "beta": 90.74}, "sites": [["Cu", "2a", 0, 0, 0], ["Mo", "2e", 0.3284, 0.25, 0.8787], ["Mo", "4f", 0.3758, 0.0021, 0.1239], ["C", "2e", 0.0234, 0.25, 0.5038], ["C", "2e", 0.1846, 0.25, 0.4652], ["C", "2e", 0.5986, 0.25, 0.481], ["C", "2e", 0.7653, 0.25, 0.505], ["C", "2e", 0.8911, 0.25, 0.4318], ["C", "4f", 0.0913, 0.606, 0.7637], ["O", "2e", 0.1357, 0.25, 0.9191], ["O", "2e", 0.3279, 0.25, 0.7292], ["O", "2e", 0.3826, 0.25, 0.0827], ["O", "2e", 0.5799, 0.25, 0.8899], ["O", "4f", 0.1795, 0.5346, 0.0983], ["O", "4f", 0.3918, 0.0213, 0.2719], ["O", "4f", 0.3922, 0.0125, 0.9166], ["N", "2e", 0.8278, 0.25, 0.6138], ["N", "2e", 0.8934, 0.25, 0.3071], ["N", "2e", 0.9829, 0.25, 0.6164], ["N", "4f", 0.0701, 0.6595, 0.8721], ["H", "2e", 0.261, 0.25, 0.5415], ["H", "2e", 0.5357, 0.25, 0.5633], ["H", "2e", 0.77, 0.25, 0.6901], ["H", "4f", 0.0905, 0.0301, 0.7323], ["H", "4f", 0.2097, 0.1335, 0.4112], ["H", "4f", 0.4354, 0.6333, 0.5704]], "relaxed_in": "r²SCAN+rVV10", "starting_structure": "a measured one from the Crystallography Open Database"}, "values": {"gap_slope_with_pressure_meV_per_GPa": null, "gap_slope_with_log_volume_eV": null, "least_direct_gap_slope_with_log_volume_eV": null, "log_moment_slope_with_log_volume": null, "hydrostatic_bulk_modulus_GPa": null}, "ground_state": {"method": "r²SCAN+rVV10", "program": "dft", "energy_above_hull_meV_per_atom": 190, "band_gap_eV": 1.41, "magnetic_order": "antiferromagnetic"}, "notes_on_the_results": {"notes": ["Under pressure the structure rearranges, with atoms moving by up to 0.13 Å, so the numbers that follow may be far off, and don't count as results. With 2% less and more volume (steps of 0.02 in ln V), and the shape and atoms relaxed, in the same magnetic order, the pressure changes by +0.56 and −0.46 GPa, which is a bulk modulus of 25.4 GPa. Each 1% of volume changes a by 0.27%, b by 0.06% and c by 0.66%, and the angles too. The r²SCAN+rVV10 gap changes by −5 meV when squeezed and by +5 meV when stretched, so dE/d ln V is 0.24 eV and dE/dP is −9.5 meV per GPa. The least direct gap changes by 0 meV when squeezed and by −1 meV when stretched, so its dE/d ln V is −0.03 eV and its dE/dP is 1.1 meV per GPa. The moments are too weak for a slope, at 0.032 μB per atom. From the squeezed cell to the stretched one, the integral of the spin density's size is 0.032, 0.032 and 0.032 μB per atom.", "Its elastic constants didn't settle whether the structure is mechanically stable, and these results are for it with its symmetry kept."]}, "run_times": {"this_property": ["r²SCAN+rVV10 relaxation in a fixed cell, 9 runs (70 atoms, 60 k-points, spin-polarised): from 66 s (1 step) to 7.3 min (8 steps) on 16 vCPUs (Intel Xeon), summing to 42 min.", "r²SCAN+rVV10 single point with band energies, 3 runs (70 atoms, 60 k-points, bands at 27 k-points, spin-polarised): 83 s to 2.6 min each on 16 vCPUs (Intel Xeon), summing to 5.7 min.", "Together these used 13 vCPU-hours."]}}